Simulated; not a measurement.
{"material": "amorphous Ta₅₄Si₃₄Ti₁₂ oxide", "family": "optical oxide films and glasses", "design": {"base": "Ta", "second": "Si", "second_percent": 34, "third": "Ti", "third_percent": 12, "fourth": null, "fourth_percent": 0}, "nominal_atomic_percent": {"O": 69.42, "Si": 10.4, "Ta": 16.51, "Ti": 3.67}, "method": "The learned potential PET-MAD-S 1.6 cooled 6 melts of about 99 atoms (starting temperature 4300 to 4500 K) at 95 to 99 K/ps, with its pressure corrected to DFT's, to 45% of their starting temperature, and then to 300 K in a few ps. r²SCAN+rVV10 then relaxed each glass's atoms and volume at 0 K. Springs kept the hot anions from pairing. So fast a quench leaves more disorder than a real glass has, and the composition may really crystallise or unmix. VASP then calculated the cells in r²SCAN+rVV10 at one k-point, without spin. A cell counts as relaxed if no force is over 0.15 eV/Å. A learned potential proposes how the ions follow a strain or a field, and directions in which it slides are pinned. That can leave one cell's modulus a fifth too high. The moduli are Voigt's averages, an upper bound. Neighbours are counted within 1.32 times the cation's usual distance to its three nearest anions, and their means are over the cations. The mean bond length averages each kind of bond's median. The formation energy is from the elements' crystals and molecules, whose runs had their own cutoff and k-meshes, with no correction. The electrons' responses are plain r²SCAN's. The spectrum is of independent electrons on a finer mesh, with the empty bands raised by HSE06's shift. Tauc's line is fitted where α is 30,000 to 200,000 per cm, and no gap is given where it ends well below the cells' lowest transitions. The index is at 633 nm, from ε∞ in a finite field, with that spectrum's dispersion.", "check_against_measurements": {"summary": "Against measurements on dense films and bulk glasses of oxides and oxynitrides, this method's mean error, and its root-mean-square error in a change, were: density 1% low and 5% (45 cases); Young's modulus 18% low and 21% (29 cases); index 1% high and 3% (34 cases); dielectric constant κ 3% low and 37% (76 cases); Tauc gap 13% low and 23% (31 cases, and 1 with no value). Over amorphous materials of all sorts, they were 1% high and 2% for 50 bond lengths, and 1% high and 13% for 53 coordination numbers. No formation energy or thermal conductivity was compared.", "properties": {"density": {"bar": "met", "least_change_taken_as_resolved": "12%"}, "Young's modulus": {"bar": "missed, with an error in a change of 21% (23% among films), against a bar of 11% and 64% for predicting no change", "least_change_taken_as_resolved": "26%"}, "refractive index": {"bar": "missed, with an error in a change of 4.1% among films, against a bar of 3.5% and 19% for predicting no change", "least_change_taken_as_resolved": "7%"}, "dielectric constant κ": {"bar": "missed, with an error in a change of 37% (45% among films), against a bar of 15% and 90% for predicting no change", "least_change_taken_as_resolved": "57%"}, "Tauc gap": {"bar": "missed, with an error in a change of 23%, against a bar of 9% and 39% for predicting no change", "least_change_taken_as_resolved": "26%"}, "mean bond length": {"bar": "missed, with an error in a change of 2.7% among films, against a bar of 2% and 22% for predicting no change", "least_change_taken_as_resolved": "4%"}, "mean coordination number": {"bar": "missed, with an error in a change of 13% (15% among films), against a bar of 10% and 69% for predicting no change", "least_change_taken_as_resolved": "17%"}}}, "density_g_per_cm3": {"mean": 5.417, "standard_error": 0.097, "cells": 6}, "youngs_modulus_gpa": {"mean": 83.623, "standard_error": 8.795, "cells": 6}, "refractive_index": {"mean": 1.921, "standard_error": 0.029, "cells": 4}, "static_dielectric_constant": {"mean": 11.614, "standard_error": 0.784, "cells": 4}, "tauc_gap_ev": {"mean": 4.674, "standard_error": 0.163, "cells": 4}, "mean_coordination": {"mean": 4.918, "standard_error": 0.08, "cells": 6}, "mean_bond_length_angstrom": {"mean": 1.841, "standard_error": 0.007, "cells": 6}, "formation_energy_ev_per_atom": {"mean": -3.014, "standard_error": 0.009, "cells": 6}, "reuss_lower_bound_on_youngs_modulus_gpa": 78.012, "neighbours": {"O": {"Si": {"number": 0.6, "median_distance_angstrom": 1.623}, "Ta": {"number": 1.312, "median_distance_angstrom": 1.939}, "Ti": {"number": 0.254, "median_distance_angstrom": 1.852}}, "Si": {"O": {"number": 4.0, "median_distance_angstrom": 1.623}}, "Ta": {"O": {"number": 5.531, "median_distance_angstrom": 1.939}}, "Ti": {"O": {"number": 4.773, "median_distance_angstrom": 1.852}}}, "spectrum": {"note": "Near and below the gap it includes the defect states that so fast a quench leaves.", "photon_energy_ev": [3.7, 4.2, 4.7, 5.2, 5.7, 6.2, 6.7, 7.2, 7.7], "epsilon_2": [0.0, 0.0, 0.038, 0.476, 1.674, 3.1, 4.01, 4.107, 3.813]}, "notes_on_the_results": {"remarks": ["HSE06's highest filled and lowest empty levels at Γ, which may be a defect's, lie 4.90, 4.95, 4.74, 4.70 eV apart in the cells. It puts the six levels on each side of the gap 1.18 eV further apart, on average, than r²SCAN does.", "Tauc's line is fitted to the cells' mean r²SCAN spectrum of independent electrons, raised by that much, where α is 30,000 to 200,000 cm⁻¹. α first reaches 10,000 cm⁻¹ at 4.85 eV and 100,000 cm⁻¹ at 5.45 eV.", "The cells' own indices are 1.852, 1.890, 1.965, 1.974, and those cells' mean density is 5.441 g/cm³."]}, "run_times": ["melt and quench on the learned potential PET-MAD-S 1.6 (with VASP's single points, to correct its pressure), 6 runs (98 to 102 atoms): 6,349 to 8,073 s each on 4 vCPUs (AMD EPYC).", "r²SCAN+rVV10 relaxation in VASP, 6 runs (98 to 102 atoms): 598 to 1,772 s each on 16 vCPUs (AMD EPYC, Intel Xeon).", "r²SCAN response to a field in VASP, 4 runs (98 atoms): 1,966 to 2,519 s each on 16 vCPUs (AMD EPYC).", "r²SCAN+rVV10 force constants in VASP, 4 runs (98 atoms): 497 to 1,247 s each on 16 vCPUs (AMD EPYC, Intel Xeon).", "r²SCAN+rVV10 elastic constants in VASP, 6 runs (98 to 102 atoms): 774 to 2,236 s each on 16 vCPUs (AMD EPYC, Intel Xeon).", "HSE06 levels in VASP, 4 runs (98 atoms): 189 to 272 s each on 16 vCPUs (AMD EPYC, Intel Xeon).", "r²SCAN optical spectrum in VASP, 4 runs (98 atoms): 435 to 930 s each on 16 vCPUs (AMD EPYC, Intel Xeon).", "r²SCAN response to a field in VASP (again, by damped steps, as the Born charges had missed their sum rule), 2 runs (98 atoms): 3,152 to 3,629 s each on 16 vCPUs (AMD EPYC)."]}